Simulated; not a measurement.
{"formula": "AgAu5Zn3", "space_group": "P6_3/mcm", "property": "Mössbauer parameters", "of": {"nucleus": "197Au"}, "method": {"name": "r²SCAN", "program": "dft", "known_error": "Those of linear gold(I) were 11 to 38% too small, and those of square-planar gold(III) up to 1.9 mm/s off, most of all where the measured one is near zero."}, "notes": ["Spin–orbit coupling is left out, which can move the gradients at and beside Au. In our tests it moved some heavy elements' by next to nothing, and Bi's in Bi₂Se₃ by over half."], "caution": "Some of these results are doubtful; see the notes after them.", "structure": {"cell": {"a": 7.786, "c": 5.617}, "sites": [["Ag", "2b", 0, 0, 0], ["Au", "4d", "1/3", "2/3", 0], ["Au", "6g", 0.3278, 0, 0.25], ["Zn", "6g", 0.663, 0, 0.25]], "relaxed_in": "r²SCAN", "starting_structure": "a calculated one from the Alexandria database"}, "values": {"sites": {"Au1": {"isomer_shift_mm_per_s": null, "quadrupole_splitting_mm_per_s": -1.42, "Vzz_1e21_V_per_m2": -13.4, "asymmetry": 0, "Vzz_axis": "along c (towards a neighbouring Au)"}, "Au2": {"isomer_shift_mm_per_s": null, "quadrupole_splitting_mm_per_s": null}}}, "ground_state": {"method": "r²SCAN", "program": "dft", "energy_above_hull_meV_per_atom": 18, "magnetic_order": "none"}, "notes_on_the_results": {"notes": ["The parameters are for atoms at rest. Velocities are for the γ ray of 77.3 keV. The splitting has the sign of eQVzz, for the ground level's tabulated quadrupole moment Q of +547 mb (Stone, IAEA, INDC(NDS)-0833, 2021). A site's number counts its element's sites in the structure's order.", "At Au1 the isomer shift comes out as −0.39 mm/s.", "At Au1, a coarser mesh of k-points changes the quadrupole splitting by 0.12 mm/s.", "At Au2 the isomer shift comes out as +2.37 mm/s.", "At Au2 the quadrupole splitting comes out as 0.81 mm/s in size. That isn't given as a value, since a coarser mesh of k-points changes it by 0.22 mm/s.", "By Löwdin's projections in the DFT code, Au1's d orbitals hold 9.78 electrons, and dxy + dx²−y² − (dxz + dyz)/2 − dz² is +0.02, with z along the axis of Vzz. These counts move charge from anions to cations, so they compare only between sites with like neighbours, and to about 0.03 electron. A positive imbalance makes Vzz more positive, but uneven p orbitals, which aren't counted, often outweigh it.", "The isomer shift is against a source in Pt, from the density at the nucleus by a straight line that is fitted to the measured shifts of 12 sites. It misses those by nearly a fifth of their range, so the shift isn't given as a value."]}, "run_times": {"this_property": ["r²SCAN single point with electric field gradients (18 atoms, 768 k-points): 2.8 min on 4 vCPUs (Intel Xeon).", "r²SCAN single point with electric field gradients on a coarser k-mesh as a check (18 atoms, 441 k-points): 86 s on 4 vCPUs (Intel Xeon).", "r²SCAN single point (18 atoms, 441 k-points): 16 s on 16 vCPUs (Intel Xeon).", "Together these used 21 vCPU-minutes."]}}